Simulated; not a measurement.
{"formula": "Hf2Zr3Si4", "space_group": "P2_1/c", "property": "Bader charges", "method": {"name": "r²SCAN, with Bader's analysis of the density", "program": "our DFT code", "known_error": "In our tests on over 100 crystals, our DFT code's and VASP's mean charges of an element differed by 0.01 e in the median, and by about 0.3 e at most, in perchlorates, where our DFT code's match a calculation with all the electrons."}, "notes": ["Sites are numbered by element in the order of the structure's list, and are given only where an element's atoms differ by 0.05 e or more.", "A Bader charge is not an oxidation state: in a salt it's usually smaller, and in an alloy it also counts how the atoms share the space.", "Our own script averages the atoms' charges, and gives any maximum of the density on a bond between two like atoms of a non-metal or metalloid to those atoms.", "Electrons between the atoms, as in an electride, count as an atom's unless the density has a maximum there.", "The values leave out spin–orbit coupling."], "values": {"mean_charges_e": {"Hf": 1.4, "Zr": 1.25, "Si": -1.64}, "charges_of_unlike_sites_e": {"Zr1": 1.18, "Zr2": 1.29}, "mean_basin_volumes_Å3": {"Hf": 16.2, "Zr": 14.5, "Si": 22.0}}, "structure": {"cell": {"a": 7.078, "b": 7.1, "c": 6.864, "beta": 108.09}, "sites": [["Hf", "4e", 0.3065, 0.1772, 0.4265], ["Zr", "2a", 0, 0, 0], ["Zr", "4e", 0.2527, 0.6827, 0.2543], ["Si", "4e", 0.0174, 0.1243, 0.6269], ["Si", "4e", 0.4218, 0.5255, 0.6391]], "relaxed_in": "r²SCAN", "starting_structure": "a calculated one from the Alexandria database"}, "ground_state": {"method": "r²SCAN", "program": "our DFT code", "energy_above_hull_meV_per_atom": 56, "magnetic_order": "none"}, "run_times": {"this_property": ["Our DFT code, r²SCAN single point with Bader charges (18 atoms, 280 k-points): 22 s on 16 vCPUs (Intel Xeon)."]}}